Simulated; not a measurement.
{"formula": "YbSbI6", "space_group": "C2", "property": "Bader charges", "method": {"name": "r²SCAN+rVV10, with Bader's analysis of the density", "program": "our DFT code", "known_error": "In our tests on over 100 crystals, our DFT code's and VASP's mean charges of an element differed by 0.01 e in the median, and by about 0.3 e at most, in perchlorates, where our DFT code's match a calculation with all the electrons."}, "notes": ["A Bader charge is not an oxidation state: in a salt it's usually smaller, and in an alloy it also counts how the atoms share the space.", "Our own script averages the atoms' charges, and gives any maximum of the density on a bond between two like atoms of a non-metal or metalloid to those atoms.", "Electrons between the atoms, as in an electride, count as an atom's unless the density has a maximum there.", "The values leave out spin–orbit coupling.", "The remaining notes are on the crystal's structure and ground state.", "r²SCAN binds trivalent Yb too weakly, by about 0.6 eV for each Yb atom beyond its usual error, and divalent YbCl₂ by 0.4, in our tests against measurement. It also puts Yb's filled 4f levels too high, which narrows the gap of a compound of divalent Yb or closes it.", "r²SCAN+rVV10 can give a metal moments that are too large, or that the real one lacks, and can choose the wrong order."], "caution": "The crystal's structure or ground state is in some doubt; see the notes after the results.", "values": {"mean_charges_e": {"Yb": 1.75, "Sb": 1.07, "I": -0.47}, "mean_basin_volumes_Å3": {"Yb": 16.2, "Sb": 22.4, "I": 48.2}}, "structure": {"cell": {"a": 7.411, "b": 12.908, "c": 7.34, "beta": 110.04}, "sites": [["Yb", "2a", 0, 0, 0], ["Sb", "2a", 0, 0.3324, 0], ["I", "4c", 0.2453, 0.1671, 0.2557], ["I", "4c", 0.2469, 0.3347, 0.7501], ["I", "4c", 0.2459, 0.9958, 0.7467]], "relaxed_in": "r²SCAN+rVV10", "starting_structure": "a guess, made by putting other elements into another crystal's structure, and relaxing or resizing it with learned potentials"}, "ground_state": {"method": "r²SCAN+rVV10", "program": "our DFT code", "energy_above_hull_meV_per_atom": 1, "magnetic_order": "antiferromagnetic", "kind_of_order_is_decided_in_this_method": false}, "notes_on_the_results": {"notes": ["The remaining notes are on the crystal's structure and ground state.", "The magnetic order is undecided, since the lowest states are too close to rank with confidence.", "With an open 4f shell on Yb, the crystal may really have a gap: in our tests r²SCAN left none in NaYbS₂, to which HSE06 gave 2.2 eV.", "Spin–orbit coupling takes the ground state's density of states at the Fermi level from 0.88 to 1.05 per eV per atom. So large a change may come from a sharp peak, and is then unreliable."]}, "run_times": {"this_property": ["Our DFT code, r²SCAN+rVV10 single point with Bader charges (16 atoms, 160 k-points, spin-polarised): 12 min on 16 vCPUs (Intel Xeon)."]}}